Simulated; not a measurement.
{"formula": "CaPd4Zn2Ga", "space_group": "R-3m", "property": "plasma frequency and Fermi velocity", "method": {"name": "r²SCAN", "program": "The DFT code and BoltzTraP2 26.3.1", "known_error": "In our tests on 28 metals, its plasma frequencies missed the measured ones by 13% in the median and were mostly too high, most of all in the magnets Fe and FeSn, at 1.7 and 2.6 times the measured."}, "notes": ["BoltzTraP2 interpolated the bands from 1248 irreducible k-points. The sums over the Fermi surface are at 300 K, without spin–orbit coupling. The plasma frequency is Drude's, unscreened. All electrons are taken to have one mean free path λ, which isn't calculated. Correlations that make electrons heavier are left out."], "structure": {"cell": {"a": 4.319, "c": 24.654}, "sites": [["Ca", "3a", 0, 0, 0], ["Pd", "6c", 0, 0, 0.1312], ["Pd", "6c", 0, 0, 0.4012], ["Zn", "6c", 0, 0, 0.2434], ["Ga", "3b", 0, 0, 0.5]], "relaxed_in": "r²SCAN", "starting_structure": "a calculated one from the Alexandria database"}, "values": {"plasma_frequency_eV": 5.86, "rms_fermi_velocity_1e5_m_per_s": 7.21, "resistivity_times_mean_free_path_1e-16_ohm_m2": 11.2, "lowest_plasma_frequency_eV": 4.87, "highest_plasma_frequency_eV": 6.29, "resistivity_times_mean_free_path_along_best_axis_1e-16_ohm_m2": 9.5, "resistivity_times_mean_free_path_along_worst_axis_1e-16_ohm_m2": 17.3}, "ground_state": {"method": "r²SCAN", "program": "dft", "energy_above_hull_meV_per_atom": 109, "magnetic_order": "none"}, "notes_on_the_results": {"notes": ["The plasma frequency is 6.29 eV in the ab plane and 4.87 along c, with a root mean square of 5.86. On their own k-mesh, these sums have 0.42 states per eV and atom at the Fermi level.", "The resistivity times λ is 9.50 × 10⁻¹⁶ Ω m² in the ab plane and 17.3 along c, with a harmonic mean of 11.2."]}, "run_times": {"this_property": ["r²SCAN single point with band energies (8 atoms, 392 k-points, bands at 66 k-points): 16 s on 4 vCPUs (AMD EPYC).", "r²SCAN single point with band energies, 6 runs (8 atoms, 392 k-points): from 9 s (bands at 169 k-points) to 22 s (bands at 1,248 k-points) on 16 vCPUs (AMD EPYC), summing to 90 s.", "BoltzTraP2, band interpolation and Boltzmann transport, 4 runs (8 atoms, 5 bands): from 12 s (66 irreducible k-points) to 22 s (1,248 irreducible k-points) on 4 vCPUs (AMD EPYC), summing to 58 s.", "Together these used 29 vCPU-minutes."]}}